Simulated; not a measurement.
{"formula": "MoTe2", "space_group": "P6_3mc", "property": "surface energy and band edges", "of": {"face": "(0 0 0 1)", "terminations": ["Te, with Mo at 1.79 Å, Te at 3.58 Å and Te at 7.11 Å beneath it as cut", "Te, with Mo at 1.79 Å, Te at 3.58 Å and Te at 7.11 Å beneath it as cut"]}, "method": {"name": "r²SCAN+rVV10 on a slab, with HSE06 for the band edges that are marked so", "program": "dft", "known_error": "In our tests on ten faces, ionisation energies were on average 0.4 eV off in HSE06 and 0.8 in r²SCAN, and up to 1.1 and 1.7 too low (MgO), and seven faces' affinities 0.3 and 0.4 eV off on average, and up to 0.9 and 1.2; the surface energy is untested."}, "notes": ["Layers, chains or molecules can stay where they began, with forces under the limit, so the outer atoms' moves are unsure.", "The cut breaks no bond between nearest neighbours.", "The slab's two sides end in the same planes, but their atoms may lie differently, so its energy and stress are their means, and any pair of numbers has one for each.", "The slab is bare and stoichiometric. A learned potential (PET-OMat) chose its cut, and r²SCAN+rVV10 relaxed it from the crystal's own positions, with its middle held. A reconstruction may have been missed.", "The values leave out spin–orbit coupling.", "The remaining notes are on the crystal's structure and ground state.", "Without spin–orbit coupling, a narrow gap in r²SCAN+rVV10 of a compound of Sb, Te, Hg or Tl can be too wide as well as too narrow."], "values": {"mean_surface_energy_J_per_m2": 0.17, "cleavage_energy_meV_per_A2": 21.1, "ionisation_energy_eV": [5.08, 4.84], "electron_affinity_eV": [4.13, 3.89], "ionisation_energy_hse06_eV": [5.23, 4.99], "electron_affinity_hse06_eV": [3.94, 3.7], "mean_tensile_surface_stress_averaged_over_directions_N_per_m": 0.1, "outer_atoms_move_out_from_slab_middle_A": [{"Te": 0.0}, {"Te": 0.0}]}, "measured": ["Measured on Te2Mo (P63/mmc): electron affinity 4.14 eV (film, 5.6 nm, UPS valence edge combined with the Tauc gap).", "Measured on MoTe2 (P63/mmc): ionisation energy 4.9 eV ((0001) face, photoemission)."], "structure": {"cell": {"a": 3.547, "c": 28.716}, "sites": [["Mo", "2b", "1/3", "2/3", 0], ["Mo", "2b", "1/3", "2/3", 0.2523], ["Te", "2a", 0, 0, 0.0624], ["Te", "2a", 0, 0, 0.4376], ["Te", "2b", "1/3", "2/3", 0.6899], ["Te", "2b", "1/3", "2/3", 0.8147]], "relaxed_in": "r²SCAN+rVV10", "starting_structure": "a calculated one from the Open Quantum Materials Database", "slab": {"atoms": 24, "thickness_A": 57.4, "surface_cell": {"a": 3.55, "b": 3.55, "gamma": 120.0}}}, "ground_state": {"method": "r²SCAN+rVV10", "program": "dft", "energy_above_hull_meV_per_atom": 8, "magnetic_order": "none"}, "notes_on_the_results": {"notes": ["The remaining notes are on the crystal's structure and ground state.", "The crystal lies 8 meV per atom above another structure of this formula, a measured one (COD 9009147) in space group P6_3/mmc."]}, "run_times": {"this_property": ["The learned potential PET-OMat, first guess at the structure, which DFT may not use (12 atoms): 9 s on 4 vCPUs (AMD EPYC).", "The learned potential PET-OMat, screening and relaxations of candidate slabs, 2 runs: 3.5 min (at most 176 atoms, 1 face) and 4.3 min (at most 128 atoms, 13 faces) on 16 vCPUs (Intel Xeon).", "r²SCAN+rVV10 single point, 5 runs: from 13 s (12 atoms, 25 k-points, cell with vacuum) to 56 s (24 atoms, 36 k-points, cell with vacuum) on 4 vCPUs (Intel Xeon), summing to 2.0 min.", "r²SCAN+rVV10 single point (24 atoms, 64 k-points, cell with vacuum): 24 s on 16 vCPUs (Intel Xeon).", "r²SCAN+rVV10 relaxation in a fixed cell (12 atoms, 25 k-points, cell with vacuum, 2 steps): 15 s on 4 vCPUs (Intel Xeon).", "r²SCAN+rVV10 relaxation in a fixed cell (24 atoms, 25 k-points, cell with vacuum, 2 steps): 14 s on 16 vCPUs (Intel Xeon).", "r²SCAN+rVV10 single point with band energies (24 atoms, 64 k-points, bands at 19 k-points, cell with vacuum): 32 s on 16 vCPUs (Intel Xeon).", "r²SCAN+rVV10 single point with band energies, 2 runs (12 atoms, bands at 1 k-point): 18 s (36 k-points) and 23 s (64 k-points) on 4 vCPUs (Intel Xeon).", "HSE06 single point with band energies (12 atoms, 64 k-points, bands at 3 k-points): 82 s on 16 vCPUs (AMD EPYC).", "HSE06 single point (12 atoms, 25 k-points, cell with vacuum): 40 s on 16 vCPUs (Intel Xeon).", "Together these used 3.1 vCPU-hours."]}}